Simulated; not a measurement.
{"formula": "MgNiBr4", "space_group": "R-3m", "property": "effective masses", "method": {"name": "r²SCAN+U+rVV10 without spin–orbit coupling or phonons, as the bare bands' conductivity masses, averaged over each edge's carriers at 300 K", "program": "The DFT code and BoltzTraP2 26.3.1"}, "notes": ["A carrier's mass is the harmonic mean over directions.", "The distance to the next band is the least at one k-point, among the states within 0.1 eV of the edge.", "A density-of-states mass is that of one band with both spins which would hold as many carriers.", "Spin–orbit coupling splits a degenerate valence top, and can make the holes' density-of-states mass lighter.", "The moments are held in their order, which a real crystal may have lost at 300 K. Another order, even of nearly the same energy, can halve or double a heavy mass.", "Values are capped at 50 mₑ. A heavier mass is only rough, and the interpolation's noise can make it far too light.", "These masses can depend strongly on the U, and with the same U two codes differed by a quarter in one of our tests. Real carriers in such a crystal may hop as small polarons, which are left out.", "Coordinates of k are in the reciprocal axes of the conventional cell.", "The remaining notes are on the crystal's structure and ground state.", "In our tests on five chlorides and bromides, the gap in r²SCAN with a U was up to 1.5 eV too narrow.", "r²SCAN+U+rVV10 can choose the wrong magnetic order, or give one to a crystal that really has none."], "caution": "Some of these results are doubtful; see the notes after them.", "values": {"electron_mass_mₑ": 3.2, "electron_masses_by_direction_mₑ": {"in the ab plane": 2.2, "along c": "over 50"}, "electron_density_of_states_mass_mₑ": 7.2, "effective_density_of_conduction_states_at_300_K_per_cm3": 4.8e+20, "conduction_bottom_at": "near k = (0, 0.22, 0.91)", "distance_to_the_next_conduction_band_of_its_spin_eV": 0.06, "distance_to_the_conduction_bottom_of_the_other_spin_eV": 2.25, "hole_mass_mₑ": 2.4, "hole_masses_by_direction_mₑ": {"in the ab plane": 1.6, "along c": "over 50"}, "hole_density_of_states_mass_mₑ": 4.9, "effective_density_of_valence_states_at_300_K_per_cm3": 2.7e+20, "valence_top_at": "zone-boundary point k = (0, 0, 1.5)", "distance_to_the_next_valence_band_of_its_spin_eV": 0.0, "distance_to_the_valence_top_of_the_other_spin_eV": 0.24}, "structure": {"cell": {"a": 3.737, "c": 37.242}, "sites": [["Mg", "3a", 0, 0, 0], ["Ni", "3b", 0, 0, 0.5], ["Br", "6c", 0, 0, 0.1289], ["Br", "6c", 0, 0, 0.2922]], "relaxed_in": "r²SCAN+U+rVV10 (U = 2.4 eV on Ni)", "starting_structure": "a calculated one, made by putting other elements into a structure from the Materials Project or the Crystallography Open Database and relaxing it with the learned potential PET-OMat"}, "ground_state": {"method": "r²SCAN+U+rVV10", "program": "dft", "energy_above_hull_meV_per_atom": 8, "magnetic_order": "ferromagnetic", "kind_of_order_is_decided_in_this_method": false}, "notes_on_the_results": {"notes": ["Electrons, whose edge lies at a point near k = (0, 0.22, 0.91): 2.18 mₑ in the ab plane and 79 along c, with a harmonic mean of 3.22. Their density-of-states mass, that of one band with both spins which would hold as many carriers as all their valleys do, is 7.15 mₑ. At the edge's own wavevector, the next band of its spin lies 0.30 eV higher. Among the states within 0.1 eV of the edge, that vertical distance falls to about 0.06 eV. The other spin's edge lies about 2.25 eV higher.", "Holes, whose edge lies at the zone-boundary point k = (0, 0, 1.5): 1.61 mₑ in the ab plane and 380 along c, with a harmonic mean of 2.40. Their density-of-states mass, that of one band with both spins which would hold as many carriers as all their valleys do, is 4.85 mₑ. Two bands of one spin meet at the edge, to within 5 meV. The other spin's edge lies about 0.24 eV lower.", "The remaining notes are on the crystal's structure and ground state.", "The magnetic order is undecided, since the lowest states are too close to rank with confidence."], "on_the_method": {"known_error": "We have no test on magnets or on bands as narrow as its electrons', whose masses depend strongly on the functional and the U, and whose real carriers often hop as small polarons."}}, "run_times": {"this_property": ["r²SCAN+U+rVV10 single point with band energies, 5 runs (6 atoms, 338 k-points, spin-polarised): from 5 s (bands at 49 k-points) to 26 s (bands at 320 k-points) on 16 vCPUs, summing to 79 s.", "r²SCAN+U+rVV10 single point with band energies (6 atoms, 338 k-points, bands at 1 k-point, spin-polarised): 8 s on 4 vCPUs (AMD EPYC).", "BoltzTraP2, band interpolation and Boltzmann transport (6 atoms, 12 bands, 548 irreducible k-points): 11 s on 4 vCPUs (AMD EPYC).", "Together these used 22 vCPU-minutes."]}}